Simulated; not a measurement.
{"material": "amorphous SiO₂/largely crystalline HfO₂ with an oxide layer of 75% Nd and 25% Sm", "family": "dipole layers between amorphous silica and largely crystalline hafnia", "design": {"dopant": "Sm", "codopant": "Nd", "share": 75}, "added_cations_1e14_per_cm2": {"Nd": 5.44, "Sm": 1.81}, "method": "Learned potentials made this structure. NEP89 quenched the two films, and PET-MAD relaxed them, and then, with every mass set to 25 u, melted the middle of the stack at 5000 K, held it at 3200 K for 4.5 ps, cooled it to 1400 K in 9 ps and then to 100 K, and relaxed it. r²SCAN in our DFT code at 500 eV (PAW, Γ point, dipole correction) then relaxed it for up to 12 steps, towards 0.12 eV/Å. Atoms tagged 0 stayed where the potentials put them, and those tagged 2 moved as one body. The undoped stacks' and crystalline oxides' values were calculated beforehand in our DFT code, with the same PAW files. A threshold shift is the vacuum step of a blank, which is the same stack with a layer of HfO₂, less this stack's. The learned potential is poor for open 4f shells, so it melted La in place of Nd, and only the DFT relaxation tells the two apart. There Nd is trivalent, with its 4f electrons held in the core, so their levels are left out of the gap. The learned potential is poor for open 4f shells, so it melted Y in place of Sm, and only the DFT relaxation tells the two apart. There Sm is trivalent, with its 4f electrons held in the core, so their levels are left out of the gap.", "check_against_measurements": "This method missed its check: for six elements, differences between mean shifts were 0.32 V off, where 0.25 was allowed and predicting no change gives 0.44. That supports a large change's direction, and not its size. The other quantities are unchecked. No measured shift was compared for Nd. No measured shift was compared for Sm.", "limits": "There is no silicon channel, gate metal or fixed charge, and the layer was put at the interface by hand. The potentials have no explicit long-range electrostatics. PET-MAD's energies favour large dipoles more than r²SCAN's do, so it probably exaggerates differences between layers. The slab's free faces can set its gap. The melt's height is fixed by an assumed volume for each oxide, which the added thickness mostly repeats.", "note": "This is one small glass. Its step scatters from glass to glass by 0.6 to 1.2 V, depending on the layer, so only the mean of many is a prediction. A state's shares are as our DFT code divides it among the atoms, and another division would give other shares.", "caution": "Some of these results are doubtful; see the notes after them.", "zero_of_the_shifts": "The blank only adds HfO₂ to HfO₂, which should shift nothing, yet its vacuum step lies 0.26 ± 0.05 V from that of the stack with no layer, for an unknown cause. So the zero of these shifts is unsure by about that much, and those from the blank were mostly more negative than the measured ones.", "threshold_shift_of_all_cells_V": {"mean": -0.48, "standard_error": 0.07, "cells": 128, "mean_from_the_stack_with_no_layer": -0.215}, "r2SCAN": {"vacuum_step_hafnia_less_silica_eV": -0.997, "slab_gap_eV": 3.987, "highest_filled_state_shares": {"O": 0.96, "Si": 0.0, "Hf": 0.04, "Nd": 0.0, "Sm": 0.0}, "lowest_empty_state_shares": {"O": 0.42, "Si": 0.01, "Hf": 0.38, "Nd": 0.15, "Sm": 0.05}, "threshold_shift_V": -0.019, "largest_force_left_eV_per_angstrom": 0.077, "dopants": {"Nd": {"effective_coordination_number": 6.19, "oxygen_bond_angstrom": 2.432, "share_of_its_oxygens_on_Si": 0.71, "share_of_its_oxygens_on_Hf": 0.39}, "Sm": {"effective_coordination_number": 5.97, "oxygen_bond_angstrom": 2.366, "share_of_its_oxygens_on_Si": 0.62, "share_of_its_oxygens_on_Hf": 0.46}}, "Si_O_Si_bridges": 37, "oxygens_on_one_Si": 22, "O_O_bonds": 0}, "structure_from_the_learned_potentials": {"cell_angstrom": [10.5, 10.5, 30.0], "elements": "O Si O O O Si Si Si Si O O Si O O O O Si O O O O O O Si O Si O O O O O Si O O O O Si O O Si O O Si O Si Si O O O Si Si Si Si O Si Si O Si O O O Si Si O O O O O O O O O O Hf O O O Hf Hf Hf O O O Hf O O O O Hf Hf Hf Hf O Hf Hf O O O O O Hf Hf O O O Hf Hf Hf O O O O O O O Hf O O O O O O O Hf O O Hf Hf Hf O O Hf O O O O Hf O O O O O O Hf Nd O O O Nd O O O Nd O Nd O Nd O Nd O O Sm Sm O", "tags": "10011101111111000001100011010111011110101011100001010001110100000111000122221112212121111111212211222121222122221112111221121212211122112211221211111111111111111111", "positions_angstrom": [[9.997, 3.01, 14.944], [4.524, 10.298, 6.097], [1.972, 4.996, 6.643], [3.195, 10.479, 10.058], [2.355, 5.702, 10.881], [3.766, 3.362, 12.705], [3.104, 3.962, 7.214], [1.396, 7.035, 14.824], [5.978, 7.384, 10.292], [1.989, 9.926, 12.384], [4.416, 8.693, 12.493], [1.755, 10.172, 10.785], [4.537, 1.938, 13.057], [9.192, 2.515, 11.437], [4.598, 0.019, 7.735], [3.506, 0.895, 5.434], [0.924, 6.164, 7.109], [7.426, 4.479, 6.491], [9.435, 8.549, 8.807], [5.869, 0.839, 15.263], [3.5, 10.369, 14.373], [1.912, 10.171, 7.039], [0.801, 6.593, 8.678], [9.848, 1.529, 6.442], [1.152, 8.879, 10.068], [6.942, 3.474, 17.62], [3.828, 8.836, 5.873], [9.086, 0.086, 12.556], [4.62, 3.964, 6.547], [2.149, 3.153, 12.881], [4.788, 6.245, 10.462], [0.092, 7.714, 9.648], [3.237, 8.404, 8.392], [7.506, 3.088, 13.467], [0.057, 6.845, 13.908], [3.627, 2.097, 15.529], [3.154, 9.207, 13.266], [7.57, 10.186, 7.691], [7.524, 9.029, 14.854], [2.565, 8.672, 6.918], [0.62, 0.849, 10.838], [9.697, 3.078, 6.848], [8.164, 3.611, 12.102], [7.088, 6.546, 9.41], [6.732, 7.845, 15.639], [2.15, 1.126, 6.317], [9.974, 0.565, 7.755], [9.91, 5.659, 6.725], [6.497, 2.114, 7.078], [3.651, 5.052, 10.203], [7.138, 0.727, 6.507], [9.52, 0.924, 11.239], [8.919, 4.444, 7.196], [8.658, 4.427, 8.815], [4.135, 9.626, 9.02], [7.28, 4.926, 9.523], [5.406, 8.797, 9.687], [4.508, 1.198, 14.505], [6.092, 4.233, 8.693], [6.705, 7.549, 11.742], [2.488, 2.455, 7.213], [8.942, 10.105, 8.573], [6.124, 3.7, 7.149], [1.508, 7.546, 6.435], [8.492, 1.073, 5.662], [7.182, 4.274, 10.998], [8.672, 0.283, 10.015], [10.038, 7.089, 11.023], [3.309, 4.565, 8.679], [6.03, 0.002, 5.562], [0.724, 1.404, 5.585], [4.117, 3.793, 11.158], [3.585, 2.759, 22.748], [5.335, 3.875, 23.029], [0.089, 5.285, 22.547], [5.329, 5.246, 24.498], [5.049, 7.715, 15.617], [8.575, 0.618, 18.937], [7.08, 5.269, 20.361], [7.088, 1.292, 24.139], [7.086, 0.036, 22.557], [8.864, 0.184, 17.058], [1.834, 10.496, 24.511], [3.7, 2.856, 20.371], [7.083, 8.009, 22.74], [5.286, 9.076, 20.986], [1.86, 9.054, 20.849], [7.169, 6.564, 14.634], [0.149, 9.654, 16.867], [3.598, 10.053, 20.422], [0.952, 6.437, 17.711], [1.388, 1.652, 18.499], [3.574, 5.286, 22.547], [10.05, 3.604, 16.976], [8.839, 3.874, 23.032], [8.832, 5.249, 24.499], [3.114, 6.272, 17.708], [1.761, 0.3, 17.094], [8.841, 10.496, 24.509], [5.336, 10.497, 24.512], [5.333, 9.127, 23.039], [4.776, 7.464, 17.812], [3.582, 0.035, 22.555], [7.107, 2.033, 18.407], [0.088, 2.759, 22.75], [3.579, 6.537, 24.133], [1.836, 3.876, 23.036], [0.196, 4.842, 20.457], [0.087, 0.037, 22.551], [0.082, 8.011, 22.743], [5.339, 2.439, 24.558], [1.828, 7.69, 24.562], [8.838, 4.169, 20.865], [5.352, 3.978, 20.81], [4.773, 1.178, 19.974], [3.587, 1.29, 24.139], [4.228, 4.513, 13.757], [3.207, 2.856, 18.448], [10.271, 8.055, 18.182], [1.838, 2.439, 24.566], [5.334, 7.687, 24.561], [2.293, 1.181, 20.214], [8.77, 9.462, 20.687], [7.081, 6.54, 24.128], [5.763, 6.82, 19.492], [7.078, 5.285, 22.543], [6.978, 8.442, 20.135], [8.834, 9.127, 23.035], [0.088, 1.288, 24.139], [9.918, 2.294, 18.592], [6.829, 7.662, 17.243], [0.044, 8.581, 20.148], [7.09, 2.76, 22.745], [8.829, 7.689, 24.56], [6.934, 9.943, 18.836], [1.853, 3.819, 20.891], [1.832, 9.127, 23.036], [3.581, 8.01, 22.748], [5.432, 3.6, 17.11], [7.49, 4.661, 18.525], [1.832, 5.247, 24.509], [8.837, 2.44, 24.566], [4.089, 9.206, 18.508], [0.082, 6.541, 24.132], [5.13, 0.899, 17.673], [9.05, 4.897, 12.602], [8.279, 6.886, 20.365], [9.93, 5.548, 16.505], [8.207, 0.978, 14.772], [0.084, 10.383, 19.027], [0.787, 6.658, 19.897], [7.994, 3.346, 16.373], [0.827, 5.142, 12.295], [1.146, 7.93, 16.154], [4.997, 6.649, 13.311], [2.527, 7.814, 13.912], [1.365, 1.578, 14.608], [1.38, 2.863, 16.684], [8.735, 8.14, 12.798], [0.655, 4.573, 18.494], [1.963, 5.609, 15.325], [8.522, 4.842, 14.733], [3.34, 4.104, 16.48], [10.413, 10.326, 15.002]]}, "structure_after_r2SCAN": {"cell_angstrom": [10.5, 10.5, 30.0], "elements": "O Si O O O Si Si Si Si O O Si O O O O Si O O O O O O Si O Si O O O O O Si O O O O Si O O Si O O Si O Si Si O O O Si Si Si Si O Si Si O Si O O O Si Si O O O O O O O O O O Hf O O O Hf Hf Hf O O O Hf O O O O Hf Hf Hf Hf O Hf Hf O O O O O Hf Hf O O O Hf Hf Hf O O O O O O O Hf O O O O O O O Hf O O Hf Hf Hf O O Hf O O O O Hf O O O O O O Hf Nd O O O Nd O O O Nd O Nd O Nd O Nd O O Sm Sm O", "tags": "10011101111111000001100011010111011110101011100001010001110100000111000122221112212121111111212211222121222122221112111221121212211122112211221211111111111111111111", "positions_angstrom": [[10.063, 2.971, 14.823], [4.524, 10.298, 6.097], [1.972, 4.996, 6.643], [3.17, 10.517, 9.987], [2.314, 5.673, 10.927], [3.89, 3.463, 12.729], [3.104, 3.962, 7.214], [1.365, 7.268, 14.615], [5.954, 7.392, 10.238], [2.01, 10.202, 12.324], [4.398, 8.874, 12.304], [1.732, 10.23, 10.713], [4.682, 2.052, 13.046], [9.166, 2.509, 11.298], [4.598, 0.019, 7.735], [3.506, 0.895, 5.434], [0.924, 6.164, 7.109], [7.426, 4.479, 6.491], [9.435, 8.549, 8.807], [5.992, 0.92, 15.247], [3.592, 10.501, 14.286], [1.912, 10.171, 7.039], [0.801, 6.593, 8.678], [9.848, 1.529, 6.442], [1.159, 8.849, 10.141], [7.031, 3.632, 17.532], [3.828, 8.836, 5.873], [9.114, 0.115, 12.491], [4.62, 3.964, 6.547], [2.282, 3.253, 13.002], [4.719, 6.309, 10.43], [0.084, 7.703, 9.66], [3.237, 8.404, 8.392], [7.55, 3.074, 13.385], [-0.011, 7.125, 13.763], [3.752, 2.137, 15.529], [3.188, 9.42, 13.13], [7.57, 10.186, 7.691], [7.569, 9.171, 14.663], [2.565, 8.672, 6.918], [0.569, 0.869, 10.654], [9.697, 3.078, 6.848], [8.224, 3.611, 12.029], [7.057, 6.553, 9.358], [6.688, 8.042, 15.42], [2.15, 1.126, 6.317], [9.974, 0.565, 7.755], [9.91, 5.659, 6.725], [6.497, 2.114, 7.078], [3.609, 5.079, 10.208], [7.138, 0.727, 6.507], [9.506, 0.932, 11.153], [8.919, 4.444, 7.196], [8.658, 4.427, 8.815], [4.135, 9.626, 9.02], [7.281, 4.944, 9.507], [5.425, 8.818, 9.643], [4.639, 1.28, 14.474], [6.092, 4.233, 8.693], [6.656, 7.548, 11.696], [2.488, 2.455, 7.213], [8.942, 10.105, 8.573], [6.124, 3.7, 7.149], [1.508, 7.546, 6.435], [8.492, 1.073, 5.662], [7.205, 4.344, 11.003], [8.597, 0.254, 10.002], [9.963, 7.094, 11.0], [3.309, 4.565, 8.679], [6.03, 0.002, 5.562], [0.724, 1.404, 5.585], [4.165, 3.86, 11.168], [3.585, 3.008, 22.582], [5.336, 4.124, 22.863], [0.089, 5.534, 22.381], [5.329, 5.495, 24.332], [5.006, 7.944, 15.39], [8.621, 0.788, 18.788], [7.082, 5.499, 20.192], [7.088, 1.541, 23.973], [7.086, 0.285, 22.391], [8.891, 0.332, 16.906], [1.834, 10.745, 24.345], [3.72, 3.076, 20.218], [7.083, 8.258, 22.574], [5.285, 9.294, 20.828], [1.868, 9.262, 20.686], [7.047, 6.742, 14.411], [0.159, 9.794, 16.721], [3.613, 10.268, 20.255], [0.938, 6.613, 17.614], [1.452, 1.832, 18.327], [3.574, 5.535, 22.382], [10.134, 3.73, 16.768], [8.839, 4.123, 22.866], [8.832, 5.498, 24.333], [3.102, 6.494, 17.458], [1.752, 0.489, 16.892], [8.841, 10.746, 24.343], [5.336, 10.746, 24.346], [5.333, 9.376, 22.873], [4.764, 7.723, 17.62], [3.582, 0.284, 22.389], [7.161, 2.231, 18.37], [0.088, 3.008, 22.584], [3.579, 6.786, 23.967], [1.836, 4.126, 22.87], [0.195, 5.025, 20.304], [0.087, 0.286, 22.385], [0.082, 8.26, 22.577], [5.339, 2.688, 24.393], [1.828, 7.938, 24.396], [8.823, 4.388, 20.711], [5.358, 4.231, 20.636], [4.792, 1.398, 19.894], [3.587, 1.539, 23.973], [4.396, 4.613, 13.779], [3.299, 3.004, 18.284], [10.251, 8.214, 18.048], [1.838, 2.688, 24.4], [5.334, 7.936, 24.395], [2.304, 1.386, 20.054], [8.784, 9.686, 20.532], [7.081, 6.789, 23.962], [5.759, 7.074, 19.295], [7.078, 5.534, 22.377], [6.979, 8.672, 19.988], [8.834, 9.376, 22.869], [0.088, 1.537, 23.973], [9.989, 2.448, 18.393], [6.793, 7.832, 17.016], [0.051, 8.774, 20.01], [7.09, 3.009, 22.579], [8.829, 7.938, 24.394], [6.958, 10.14, 18.667], [1.863, 4.029, 20.728], [1.832, 9.376, 22.87], [3.581, 8.259, 22.583], [5.539, 3.729, 16.97], [7.532, 4.894, 18.358], [1.832, 5.496, 24.344], [8.837, 2.689, 24.4], [4.105, 9.477, 18.32], [0.082, 6.79, 23.967], [5.17, 1.211, 17.587], [9.175, 4.83, 12.552], [8.282, 7.112, 20.22], [10.017, 5.669, 16.285], [8.317, 1.06, 14.654], [0.131, 10.538, 18.862], [0.795, 6.842, 19.759], [8.078, 3.42, 16.294], [0.919, 5.19, 12.514], [1.165, 8.033, 16.027], [4.919, 6.848, 13.188], [2.516, 8.068, 13.771], [1.494, 1.631, 14.623], [1.501, 3.089, 16.524], [8.704, 8.251, 12.65], [0.628, 4.751, 18.352], [1.968, 5.77, 14.766], [8.384, 4.968, 14.634], [3.456, 4.329, 16.164], [10.473, 10.422, 14.864]]}, "notes_on_the_results": {"known_limit": "Where our DFT code holds a lanthanide's 4f shell in the core, it uses pslibrary's PAW files with an added f projector. That projector was set by agreement with VASP, so a repeat in VASP isn't wholly independent. "}, "run_times": ["melt and quench of 2 cells with the learned potential PET-MAD, 64 runs (164 atoms): 2,916 to 4,838 s each on 4 vCPUs (AMD EPYC, Intel Xeon).", "r²SCAN relaxation in our DFT code, 128 runs (164 atoms): 154 to 1,115 s each on 16 vCPUs (AMD EPYC, Intel Xeon).", "HSE06 single point in our DFT code, 4 runs (164 atoms): 474 to 1,267 s each on 16 vCPUs (AMD EPYC, Intel Xeon)."]}